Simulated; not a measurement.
{"formula": "Gd2OsB6", "space_group": "Pbam", "property": "Bader charges", "method": {"name": "r²SCAN, with Bader's analysis of the density", "program": "our DFT code", "known_error": "In our tests on over 100 crystals, our DFT code's and VASP's mean charges of an element differed by 0.01 e in the median, and by about 0.3 e at most, in perchlorates, where our DFT code's match a calculation with all the electrons."}, "notes": ["Sites are numbered by element in the order of the structure's list, and are given only where an element's atoms differ by 0.05 e or more.", "A Bader charge is not an oxidation state: in a salt it's usually smaller, and in an alloy it also counts how the atoms share the space.", "Our own script averages the atoms' charges, and gives any maximum of the density on a bond between two like atoms of a non-metal or metalloid to those atoms.", "Electrons between the atoms, as in an electride, count as an atom's unless the density has a maximum there.", "The values leave out spin–orbit coupling.", "The remaining notes are on the crystal's structure and ground state.", "r²SCAN can choose the wrong magnetic order in a metal."], "caution": "The crystal's structure or ground state is in some doubt; see the notes after the results.", "structure": {"cell": {"a": 9.231, "b": 11.577, "c": 3.687}, "sites": [["Gd", "4g", 0.0554, 0.1258, 0], ["Gd", "4g", 0.1763, 0.4131, 0], ["Os", "4g", 0.1379, 0.6783, 0], ["B", "4h", 0.0143, 0.2867, 0.5], ["B", "4h", 0.0541, 0.568, 0.5], ["B", "4h", 0.1153, 0.9679, 0.5], ["B", "4h", 0.1333, 0.8132, 0.5], ["B", "4h", 0.21, 0.2316, 0.5], ["B", "4h", 0.2462, 0.58, 0.5]], "relaxed_in": "r²SCAN", "starting_structure": "a calculated one from the Materials Project"}, "values": {"mean_charges_e": {"Gd": 1.6, "Os": -0.1, "B": -0.52}, "charges_of_unlike_sites_e": {"Gd1": 1.52, "Gd2": 1.68, "B1": -0.49, "B2": -0.43, "B3": -0.8, "B4": -0.42, "B5": -0.5, "B6": -0.45}, "mean_basin_volumes_Å3": {"Gd": 14.1, "Os": 16.2, "B": 9.0}}, "ground_state": {"method": "r²SCAN", "program": "our DFT code", "energy_above_hull_meV_per_atom": 0, "magnetic_order": "ferromagnetic", "kind_of_order_is_decided_in_this_method": false}, "notes_on_the_results": {"notes": ["The remaining notes are on the crystal's structure and ground state.", "The magnetic order is undecided, since the lowest states are too close to rank with confidence."]}, "run_times": {"this_property": ["Our DFT code, r²SCAN single point with Bader charges (36 atoms, 216 k-points, spin-polarised): 1.8 min on 16 vCPUs (AMD EPYC)."]}}